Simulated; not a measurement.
{"formula": "InGaTeSe", "space_group": "P3m1", "property": "band gap under pressure", "method": {"name": "r²SCAN+rVV10, from cells of slightly less and more volume with the shape and atoms relaxed, at 0 K", "program": "dft", "known_error": "In our tests of r²SCAN on nine mostly stiff crystals without moments, the gap's dE/d ln V was on average 1.0 eV from the measured one and its dE/dP 7 meV per GPa, though a soft crystal's error per GPa can be many times that."}, "notes": ["Its molecules, chains or layers are only weakly bound to one another, so the modulus, and any slope per GPa, is rough.", "The slopes leave out spin–orbit coupling, which can change them."], "caution": "The crystal's structure or ground state is in some doubt; see the notes after the results.", "structure": {"cell": {"a": 4.052, "c": 8.402}, "sites": [["In", "1a", 0, 0, 0], ["Ga", "1a", 0, 0, 0.3099], ["Te", "1b", "1/3", "2/3", 0.8202], ["Se", "1c", "2/3", "1/3", 0.4328]], "relaxed_in": "r²SCAN+rVV10", "starting_structure": "a calculated one from the Alexandria database"}, "values": {"gap_slope_with_pressure_meV_per_GPa": -138, "gap_slope_with_log_volume_eV": 3.16, "least_direct_gap_slope_with_log_volume_eV": 3.15, "hydrostatic_bulk_modulus_GPa": 23.0}, "ground_state": {"method": "r²SCAN+rVV10", "program": "dft", "energy_above_hull_meV_per_atom": 97, "band_gap_eV": 0.3, "band_gap_with_spin_orbit_eV": 0.23, "magnetic_order": "none"}, "notes_on_the_results": {"notes": ["With 1% less and more volume (steps of 0.01 in ln V), and the shape and atoms relaxed, the pressure changes by +0.24 and −0.22 GPa, which is a bulk modulus of 23.0 GPa. Each 1% of volume changes a by 0.15% and c by 0.70%.", "The r²SCAN+rVV10 gap changes by −31 meV when squeezed and by +32 meV when stretched, so dE/d ln V is 3.16 eV and dE/dP is −137.7 meV per GPa.", "The least direct gap changes by −31 meV when squeezed and by +32 meV when stretched, so its dE/d ln V is 3.15 eV and its dE/dP is −137.1 meV per GPa.", "The remaining notes are on the crystal's structure and ground state.", "In r²SCAN+rVV10, a gap as narrow as this crystal's is often half the real one, or less."]}, "run_times": {"this_property": ["r²SCAN+rVV10 relaxation in a fixed cell, 5 runs (4 atoms, 405 k-points): from 12 s (1 step) to 30 s (6 steps) on 4 vCPUs (AMD EPYC), summing to 1.8 min.", "r²SCAN+rVV10 single point with band energies, 3 runs (4 atoms, 243 k-points, bands at 50 k-points): 8 to 9 s each on 4 vCPUs (AMD EPYC), summing to 26 s.", "Together these used 8.8 vCPU-minutes."]}}